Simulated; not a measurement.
{"formula": "Nb4VS8", "space_group": "P6_3/mmc", "property": "Bader charges", "method": {"name": "r²SCAN, with Bader's analysis of the density", "program": "our DFT code", "known_error": "In our tests on over 100 crystals, our DFT code's and VASP's mean charges of an element differed by 0.01 e in the median, and by about 0.3 e at most, in perchlorates, where our DFT code's match a calculation with all the electrons."}, "notes": ["Sites are numbered by element in the order of the structure's list, and are given only where an element's atoms differ by 0.05 e or more.", "A Bader charge is not an oxidation state: in a salt it's usually smaller, and in an alloy it also counts how the atoms share the space.", "Our own script averages the atoms' charges, and gives any maximum of the density on a bond between two like atoms of a non-metal or metalloid to those atoms.", "Electrons between the atoms, as in an electride, count as an atom's unless the density has a maximum there.", "The remaining notes are on the crystal's structure and ground state.", "Without a U, r²SCAN can turn an insulating sulfide or selenide with moments into a metal, as r²SCAN did GaV₄S₈ in our tests, though most such metals had no gap in HSE06 either.", "r²SCAN can give a metal moments that are too large, or that the real one lacks, and can choose the wrong order."], "caution": "The crystal's structure or ground state is in some doubt; see the notes after the results.", "structure": {"cell": {"a": 6.685, "c": 12.232}, "sites": [["Nb", "2b", 0, 0, 0.25], ["Nb", "6h", 0.4947, 0.9894, 0.25], ["V", "2a", 0, 0, 0], ["S", "4f", "1/3", "2/3", 0.1208], ["S", "12k", 0.1661, 0.3322, 0.6224]], "relaxed_in": "r²SCAN", "starting_structure": "a calculated one from the Materials Project"}, "values": {"mean_charges_e": {"Nb": 1.58, "V": 1.46, "S": -0.97}, "charges_of_unlike_sites_e": {"S1": -0.88, "S2": -1.0}, "mean_basin_volumes_Å3": {"Nb": 13.1, "V": 10.0, "S": 21.8}}, "ground_state": {"method": "r²SCAN", "program": "our DFT code", "energy_above_hull_meV_per_atom": 0, "magnetic_order": "ferromagnetic", "kind_of_order_is_decided_in_this_method": false}, "notes_on_the_results": {"notes": ["The remaining notes are on the crystal's structure and ground state.", "The magnetic order is undecided, since the lowest states are too close to rank with confidence."]}, "run_times": {"this_property": ["Our DFT code, r²SCAN single point with Bader charges (26 atoms, 180 k-points, spin-polarised): 66 s on 16 vCPUs (AMD EPYC)."]}}